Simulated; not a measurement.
{"subject": "Diffusion of one Cr adatom at a close-packed step of Al(100)", "series": ["Adatoms at a close-packed step of Al(100), in which the adatom changes", "Cr adatoms at a close-packed step of metals' fcc (100) faces, in which the substrate's metal changes"], "substrate": "The cell has Al₈₀ and one adatom, in 11.28 × 12.93 Å at 84°, and is 23.8 Å high. It was cut from the fcc crystal (a = 3.990 Å in r²SCAN+rVV10), with close-packed rows along x, and its lowest 40 atoms are held. The slab is the vicinal (9 1 1) face, whose straight steps have no kinks and lie only four or five rows apart. The clean slab was relaxed in each semilocal method, also from one random shake, which found nothing lower by over 0.02 eV. No other reconstruction was tried, whatever the real face does.", "method": {"r²SCAN+rVV10": "Plane-wave PAW in the DFT code, with a cutoff of 510 eV (the middle of a smooth one), 3 × 3 k-points centred on Γ, Gaussian smearing of 0.15 eV extrapolated to zero, and a dipole correction. Spin is collinear, with a free moment. Each site and saddle is converged to 0.03 eV/Å on DFT's own forces, and each saddle's DFT curvature along its path is negative or nearly zero, unless a doubt says otherwise. Forces had an SCF tolerance of 1e-6 eV an atom, which is looser than the default. Each energy had the default, and the program's search for lower electronic states.", "PBEsol": "Converged in the same way at its own lattice constant (+0.6%), with a cutoff of 420 eV. Its points began at r²SCAN+rVV10's, and it had no search of its own for other sites or paths.", "RPBE": "Converged in the same way at its own lattice constant (+1.9%), with a cutoff of 420 eV. Its points began at r²SCAN+rVV10's, and it had no search of its own for other sites or paths.", "search": "The learned potential PET-OMat-S v1.0.0, corrected to this case's 28 r²SCAN+rVV10 points, proposed the structures. From 20 unlike places it found 4 sites and traced 6 paths between sites, and 1 exchange with one surface atom, of which DFT followed the lowest if it came within about 0.6 eV of the hops. Every energy here is DFT's, but which sites a saddle joins, and the stability of each point in other directions, rest on that corrected potential.", "left_out": "The energies have no zero-point or thermal part, and no spin–orbit coupling. The cell is neutral, and the surface has no defects but those named."}, "known_errors": ["Against 5 measured barriers along steps, r²SCAN+rVV10's median error is 35% (0.27 eV), and against 10 measured Ehrlich–Schwoebel barriers it is 0.15 eV (120% of their mean size), with 0.68 eV the worst. PBEsol's are 39% and 136%, and RPBE's 30% and 98%. Always guessing the median measured value would err by 18% and 0.05 eV (44%), so both miss our marks. It was noticed afterwards that one measured descent probably counts from a trap at the step's brink. Counted so, r²SCAN+rVV10's median error falls to 0.10 eV (85%), which still misses. Real steps have kinks, at which descent can be easier. On flat faces, mostly of metals, r²SCAN+rVV10's barriers have a median error of 26% against 87 measurements, which misses our mark of 20%.", "Against 26 measured adsorption energies of metal atoms, nearly all on metals, r²SCAN+rVV10's median error is 26% (0.53 eV; always guessing the measured median gives 15%), and it binds too strongly in 21. That misses our mark of 10%.", "A harder search from other starts, begun on another potential, was made for 7 random cases of this sort (1 slower one had not ended, and may do worse). It changed none of 27 barriers by over 0.03 eV, and 1 more had a value in only one of the searches. Rearranged structures are only met by chance, and it met one over 0.1 eV below the usual search's lowest in none of those cases.", "In 4 random cases at steps, one more layer with a finer k-mesh and more vacuum changed barriers by a mean of 0.02 eV (4% of their mean size) and at most 0.05 eV, and adsorption energies by a mean of 0.01 eV (1% or less of their mean size) and at most 0.01 eV. It changed one case's Ehrlich–Schwoebel barriers by more, from +0.09 to -0.06 eV by a hop, and from -0.07 to -0.16 by exchange. Wider terraces weren't tried. "], "meanings": "An adsorption energy is from the clean slab and the free atom, and is negative where the atom binds. The terrace's hop runs along the step, between the first and second rows behind the edge's own. A barrier for descending counts from the lowest site at the brink, or from the terrace's if the brink has none. An Ehrlich–Schwoebel barrier is the descent's saddle less that of the terrace's hop. In an exchange the adatom takes the place of an atom of the edge, and pushes it out to the step's foot. Exchange on the terrace and along the foot isn't covered, though on some (100) faces it is the terrace's easier move.", "energies_eV": {"barrier for hopping on the terrace": {"r²SCAN+rVV10": 0.644, "PBEsol": 0.718, "RPBE": 0.62}, "barrier for hopping along the step's foot": {"r²SCAN+rVV10": 0.344, "PBEsol": 0.373, "RPBE": 0.331}, "barrier for descending by a hop": {"r²SCAN+rVV10": 0.935, "PBEsol": 1.052, "RPBE": 0.856}, "Ehrlich–Schwoebel barrier, by a hop": {"r²SCAN+rVV10": 0.262, "PBEsol": 0.292, "RPBE": 0.196}, "barrier for descending by exchange": {"r²SCAN+rVV10": 0.468, "PBEsol": 0.205, "RPBE": 0.289}, "Ehrlich–Schwoebel barrier, by exchange": {"r²SCAN+rVV10": -0.206, "PBEsol": -0.555, "RPBE": -0.371}, "energy at the step's foot, from the terrace": {"r²SCAN+rVV10": -0.382, "PBEsol": -0.422, "RPBE": -0.326}, "adsorption energy at the step's foot": {"r²SCAN+rVV10": -2.903, "PBEsol": -3.2, "RPBE": -2.564}}, "agreement_between_methods": ["The barrier for hopping along the step's foot spans 0.042 eV among these 3 methods, or 12% of their mean size.", "The adsorption energy at the step's foot spans 0.636 eV among these 3 methods, or 22% of their mean size.", "Of descent by a hop and descent by exchange, descent by exchange is lower in r²SCAN+rVV10, PBEsol and RPBE.", "They agree on the sign of each energy that more than one of them gives."], "rates_per_second": {"about": "At 25, 100, 250 and 400 °C, for crossing one copy of that saddle from the site that its barrier counts from, by transition-state theory with no tunnelling or recrossing. Every method takes r²SCAN+rVV10's prefactors, which treat the adatom alone, on a held slab, as a quantum harmonic oscillator. The prefactors haven't been checked against measurements, and an error of 0.1 eV in a barrier changes a rate 49-fold at 25 °C and 5.6-fold at 400 °C.", "hopping on the terrace": {"prefactor": "4.5e12, 4.4e12, 4.4e12, 4.4e12 (from vibrations of 3.9, 4.0 and 4.7 THz at the site, and 3.4 and 4.9 THz across the saddle)", "r²SCAN+rVV10": "5.8e1, 8.9e3, 2.8e6, 6.6e7", "PBEsol": "3.3e0, 8.9e2, 5.3e5, 1.9e7", "RPBE": "1.5e2, 1.9e4, 4.7e6, 1.0e8", "fastest_over_slowest": "45, 21, 8.8, 5.4"}, "hopping along the step's foot": {"prefactor": "3.9e12, 3.9e12, 3.9e12, 3.9e12 (from vibrations of 3.7, 4.3 and 4.8 THz at the site, and 3.8 and 5.1 THz across the saddle)", "r²SCAN+rVV10": "6.0e6, 8.8e7, 1.9e9, 1.0e10", "PBEsol": "1.9e6, 3.6e7, 9.9e8, 6.3e9", "RPBE": "1.0e7, 1.3e8, 2.5e9, 1.3e10", "fastest_over_slowest": "5.1, 3.7, 2.5, 2.1"}, "descending by a hop": {"prefactor": "5.5e12, 5.5e12, 5.4e12, 5.4e12 (from vibrations of 4.0, 4.1 and 4.7 THz at the site, and 3.2 and 4.5 THz across the saddle)", "r²SCAN+rVV10": "8.7e-4, 1.3e0, 5.3e3, 5.4e5", "PBEsol": "9.1e-6, 3.4e-2, 4.0e2, 7.2e4", "RPBE": "1.9e-2, 1.5e1, 3.1e4, 2.1e6", "fastest_over_slowest": "2.1e3, 4.4e2, 77, 29"}, "descending by exchange": {"prefactor": "4.5e12, 4.4e12, 4.4e12, 4.4e12 (assumed to be that for hopping on the terrace, so these rates may be tenfold off or more)", "r²SCAN+rVV10": "5.5e4, 2.1e6, 1.4e8, 1.4e9", "PBEsol": "1.5e9, 7.6e9, 4.7e10, 1.3e11", "RPBE": "5.8e7, 5.5e8, 7.3e9, 3.0e10", "fastest_over_slowest": "2.8e4, 3.6e3, 3.4e2, 93"}}, "sites_and_saddles_in_r²SCAN+rVV10": {"terrace site": {"nearest_neighbours_A": "4 Al at 2.66", "distance_beyond_the_edge's_row_A": -4.15, "height_over_the_edge's_row_A": 1.7, "most_displaced_atom_of_the_slab": "Al, by 0.09 Å", "adatom's_Hirshfeld_moment_muB": 4.36, "cell's_moment_muB": 4.63, "change_in_the_work_function_eV": -0.35, "atoms_around_the_adatom_A": "Cr 0.00 0.00 0.00; Al -1.46 -1.16 -1.90; Al 1.46 -1.16 -1.90; Al 1.46 1.70 -1.43; Al -1.46 1.70 -1.43; Al 0.00 0.59 -3.63"}, "saddle on the terrace": {"energy_over_the_terrace_site_eV": 0.644, "nearest_neighbours_A": "2 Al at 2.58", "distance_beyond_the_edge's_row_A": -4.14, "height_over_the_edge's_row_A": 1.97, "most_displaced_atom_of_the_slab": "Al, by 0.20 Å", "adatom's_Hirshfeld_moment_muB": 4.64, "cell's_moment_muB": 4.78, "change_in_the_work_function_eV": -0.47, "adatom's_rough_share_of_the_motion_along_the_path": 0.93, "atoms_around_the_adatom_A": "Cr 0.00 0.00 0.00; Al 0.00 -1.16 -2.30; Al 0.00 1.84 -1.82; Al 2.80 1.66 -1.66; Al -2.80 -1.07 -2.10; Al -2.80 1.67 -1.66; Al 2.80 -1.08 -2.10"}, "site at the brink": {"energy_over_the_terrace_site_eV": -0.03, "nearest_neighbours_A": "4 Al at 2.65", "distance_beyond_the_edge's_row_A": -1.31, "height_over_the_edge's_row_A": 1.66, "most_displaced_atom_of_the_slab": "Al, by 0.11 Å", "adatom's_Hirshfeld_moment_muB": 4.35, "cell's_moment_muB": 4.46, "change_in_the_work_function_eV": -0.38, "atoms_around_the_adatom_A": "Cr 0.00 0.00 0.00; Al -1.48 1.64 -1.46; Al 1.48 1.64 -1.46; Al 1.47 -1.21 -1.85; Al -1.47 -1.21 -1.85; Al 0.00 0.55 -3.61"}, "saddle of the descent by a hop": {"energy_over_the_terrace_site_eV": 0.906, "nearest_neighbours_A": "2 Al at 2.62", "distance_beyond_the_edge's_row_A": 0.82, "height_over_the_edge's_row_A": 1.94, "most_displaced_atom_of_the_slab": "Al, by 0.12 Å", "adatom's_Hirshfeld_moment_muB": 4.81, "cell's_moment_muB": 5.05, "change_in_the_work_function_eV": -0.57, "adatom's_rough_share_of_the_motion_along_the_path": 0.97, "atoms_around_the_adatom_A": "Cr 0.00 0.00 0.00; Al -1.52 -0.49 -2.07; Al 1.53 -0.50 -2.07; Al 0.00 1.31 -3.62; Al 1.41 -3.25 -2.43; Al -1.41 -3.25 -2.44"}, "saddle of the descent by exchange": {"energy_over_the_terrace_site_eV": 0.438, "nearest_neighbours_A": "2 Al at 2.54, 1 Al at 2.57, 1 Al at 2.66, 1 Al at 2.79", "distance_beyond_the_edge's_row_A": -1.11, "height_over_the_edge's_row_A": 0.82, "most_displaced_atom_of_the_slab": "Al, by 1.06 Å, with its neighbours 1 Cr at 2.54, 1 Al at 2.57, 1 Al at 2.68, 1 Al at 2.74 Å", "adatom's_Hirshfeld_moment_muB": 3.98, "cell's_moment_muB": 4.04, "change_in_the_work_function_eV": -0.09, "adatom's_rough_share_of_the_motion_along_the_path": 0.47, "atoms_around_the_adatom_A": "Cr 0.00 0.00 0.00; Al -1.27 2.17 -0.33; Al -1.17 -2.03 -0.96; Al 2.10 1.33 -0.62; Al 1.91 -1.54 -1.00; Al 0.51 0.21 -2.73; Al -2.23 0.25 -2.61; Al 0.48 3.00 -2.27; Al -3.80 1.34 -0.62; Al 0.46 -2.58 -3.26"}, "site at the step's foot": {"energy_over_the_terrace_site_eV": -0.382, "nearest_neighbours_A": "2 Al at 2.65, 2 Al at 2.73, 1 Al at 2.76", "distance_beyond_the_edge's_row_A": 2.81, "height_over_the_edge's_row_A": -0.19, "most_displaced_atom_of_the_slab": "Al, by 0.12 Å", "adatom's_Hirshfeld_moment_muB": 4.19, "cell's_moment_muB": 4.41, "change_in_the_work_function_eV": -0.18, "atoms_around_the_adatom_A": "Cr 0.00 0.00 0.00; Al 1.47 -1.02 -1.95; Al -1.48 -1.02 -1.95; Al 1.43 1.80 -1.48; Al -1.43 1.80 -1.47; Al 0.00 -2.75 -0.23; Al -0.01 0.74 -3.73; Al -2.84 -2.77 -0.26; Al 2.84 -2.78 -0.26"}, "saddle along the step's foot": {"energy_over_the_terrace_site_eV": -0.038, "nearest_neighbours_A": "1 Al at 2.53, 2 Al at 2.77, 1 Al at 2.78", "distance_beyond_the_edge's_row_A": 2.45, "height_over_the_edge's_row_A": 0.14, "most_displaced_atom_of_the_slab": "Al, by 0.33 Å", "adatom's_Hirshfeld_moment_muB": 4.34, "cell's_moment_muB": 4.44, "change_in_the_work_function_eV": -0.2, "adatom's_rough_share_of_the_motion_along_the_path": 0.79, "atoms_around_the_adatom_A": "Cr 0.00 0.00 0.00; Al 0.00 -0.66 -2.44; Al -1.41 -2.33 -0.50; Al 1.42 -2.33 -0.49; Al 0.00 2.17 -1.75; Al 2.82 -0.55 -2.10; Al -2.82 -0.55 -2.10; Al -2.82 2.21 -1.75; Al 2.83 2.22 -1.75"}}, "clean_surface": {"work_function_eV": {"r²SCAN+rVV10": 4.39, "PBEsol": 4.31, "RPBE": 4.2}}, "free_atom": {"moment_muB": {"r²SCAN+rVV10": 6.0, "PBEsol": 6.0, "RPBE": 6.0}}, "run_times": ["r²SCAN+rVV10 relaxation of a bulk metal in the DFT code (1 atoms): 7 s on 8 vCPUs (AMD EPYC).", "r²SCAN+rVV10 relaxation of a clean slab (80 atoms): 227 s on 16 vCPUs (Intel Xeon 6975P-C).", "search for sites and paths on the learned potential PET-OMat-S v1.0.0 (81 atoms): 148 s on 8 vCPUs (Intel Xeon).", "r²SCAN+rVV10 single points that steer the search in the DFT code, 8 runs (81 atoms): 10 to 22 s each on one H100.", "search for sites and paths on the learned potential PET-OMat-S v1.0.0, corrected to the DFT points so far, 3 runs (81 atoms): 85 to 261 s each on 8 vCPUs (AMD EPYC, Intel Xeon).", "r²SCAN+rVV10 points that settle a minimum, and its search for lower states, in the DFT code, 3 runs (81 atoms): 32 to 35 s each on one H100.", "r²SCAN+rVV10 points that settle a saddle, and its search for lower states, in the DFT code, 4 runs (81 atoms): 27 to 36 s each on one H100.", "r²SCAN+rVV10 single point of a clean slab, with the search for lower states, in the DFT code (80 atoms): 228 s on 16 vCPUs (AMD EPYC).", "r²SCAN+rVV10 states of a free atom in the DFT code (1 atoms): 31 s on 8 vCPUs (AMD EPYC).", "r²SCAN+rVV10 single points for the adatom's vibrations in the DFT code, 6 runs (81 atoms): 27 to 39 s each on one H100.", "PBEsol relaxation of a bulk metal in the DFT code (1 atoms): 5 s on 8 vCPUs (AMD EPYC).", "PBEsol relaxation of a clean slab, 2 runs (80 atoms): 22 to 77 s each on 16 vCPUs (Intel Xeon).", "PBEsol single point of a clean slab, with the search for lower states, in the DFT code (80 atoms): 128 s on 16 vCPUs (Intel Xeon).", "PBEsol states of a free atom in the DFT code (1 atoms): 10 s on 8 vCPUs (AMD EPYC).", "PBEsol points that settle a minimum, and its search for lower states, in the DFT code, 3 runs (81 atoms): 21 to 31 s each on one H100.", "PBEsol points that settle a saddle, and its search for lower states, in the DFT code, 4 runs (81 atoms): 26 to 44 s each on one H100.", "RPBE relaxation of a bulk metal in the DFT code (1 atoms): 6 s on 8 vCPUs (AMD EPYC).", "RPBE relaxation of a clean slab, 2 runs (80 atoms): 27 to 114 s each on 16 vCPUs (Intel Xeon, Intel Xeon 6975P-C).", "RPBE single point of a clean slab, with the search for lower states, in the DFT code (80 atoms): 258 s on 16 vCPUs (AMD EPYC 9755).", "RPBE states of a free atom in the DFT code (1 atoms): 10 s on 8 vCPUs (AMD EPYC).", "RPBE points that settle a minimum, and its search for lower states, in the DFT code, 3 runs (81 atoms): 23 to 31 s each on one H100.", "RPBE points that settle a saddle, and its search for lower states, in the DFT code, 4 runs (81 atoms): 25 to 34 s each on one H100."]}